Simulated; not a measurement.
{"material": "amorphous SiO₂/largely crystalline HfO₂ with an oxide layer of Bi, at 3.6×10¹⁴ cations/cm²", "family": "thinner and thicker dipole layers between amorphous silica and largely crystalline hafnia", "design": {"dopant": "Bi", "codopant": null, "share": 50, "cations": 4}, "added_cations_1e14_per_cm2": {"Bi": 3.63}, "method": "Learned potentials made this structure. NEP89 quenched the two films, and PET-MAD relaxed them, and then, with every mass set to 25 u, melted the middle of the stack at 5000 K, held it at 3200 K for 4.5 ps, cooled it to 1400 K in 9 ps and then to 100 K, and relaxed it. r²SCAN at 500 eV (PAW, Γ point, dipole correction) then relaxed it for up to 12 steps, towards 0.12 eV/Å. Atoms tagged 0 stayed where the potentials put them, and those tagged 2 moved as one body. The undoped stacks' and crystalline oxides' values were calculated beforehand in the DFT code, with the same PAW files. A threshold shift is the vacuum step of a blank, which is the same stack with a layer of HfO₂, less this stack's. The blank's layer has as many cations as this one. What HSE06 adds to the blank is taken from a blank with eight. No cell was tested for whether bonds still join the silica to the hafnia.", "check_against_measurements": "At this dose the method failed its check. With La, Al and Y, mean shifts from the blank were 0.165 V off, where predicting no shift gives 0.166, though the three came out in the measured order. From the stack with no layer, which wasn't the check's zero, they were 0.05 V off. The measured values were interpolated or scaled from other doses, and the other elements and quantities are unchecked at this one. No measured shift was compared for Bi.", "limits": "There is no silicon channel, gate metal or fixed charge, and the layer was put at the interface by hand. The potentials have no explicit long-range electrostatics. PET-MAD's energies favour large dipoles more than r²SCAN's do, so it probably exaggerates differences between layers. The slab's free faces can set its gap. The melt's height is fixed by an assumed volume for each oxide, which the added thickness mostly repeats.", "note": "This is one small glass. Its step scatters from glass to glass by 0.6 to 1.2 V, depending on the layer, so only the mean of many is a prediction. A state's shares are as the DFT code divides it among the atoms, and another division would give other shares.", "zero_of_the_shifts": "The blank only adds HfO₂ to HfO₂, which should shift nothing, yet its vacuum step lies 0.21 ± 0.05 V from that of the stack with no layer, for an unknown cause. So the zero of these shifts is unsure by about that much, and those from the blank were mostly more negative than the measured ones.", "threshold_shift_of_all_cells_V": {"mean": -0.483, "standard_error": 0.069, "cells": 128, "mean_from_the_stack_with_no_layer": -0.269}, "r2SCAN": {"vacuum_step_hafnia_less_silica_eV": -0.915, "slab_gap_eV": 3.473, "highest_filled_state_shares": {"O": 0.94, "Si": 0.0, "Hf": 0.04, "Bi": 0.02}, "lowest_empty_state_shares": {"O": 0.42, "Si": 0.01, "Hf": 0.08, "Bi": 0.49}, "threshold_shift_V": -0.476, "largest_force_left_eV_per_angstrom": 0.077, "dopants": {"Bi": {"effective_coordination_number": 3.19, "oxygen_bond_angstrom": 2.144, "share_of_its_oxygens_on_Si": 0.55, "share_of_its_oxygens_on_Hf": 0.45}}, "Si_O_Si_bridges": 40, "oxygens_on_one_Si": 16, "O_O_bonds": 0}, "structure_from_the_learned_potentials": {"cell_angstrom": [10.5, 10.5, 29.0], "elements": "O O O O O O O O O O Si O O Si O Si O Si Si Si O O Si O Si Si O O O O O O O O O Si Si Si Si O O O O Si Si Si Si O O O O O O Si O Si Si Si O Si Si O O O Si O O O O O O O O O Hf O O Hf O O O O Hf Hf O Hf Hf O O O O O O O Hf Hf Hf O O O Hf O O O O Hf O O O O O Hf Hf O O O O Hf O O O Hf Hf O O Hf Hf O O O Hf O Hf O O Hf Hf O Hf O Hf O O O O O Bi O O O Bi O Bi Bi", "tags": "1111110101100110011011001100011111101000000011001010110101000101010000002122121222221111211211111221122111122212122222112121221122222111112122111111111111", "positions_angstrom": [[3.828, 4.049, 12.426], [8.104, 10.2, 18.086], [9.286, 9.911, 11.292], [0.827, 0.779, 10.68], [9.983, 3.438, 10.669], [1.768, 7.9, 14.981], [4.453, 9.65, 7.179], [9.032, 8.702, 13.645], [8.537, 1.467, 6.731], [9.714, 5.952, 11.524], [3.319, 5.538, 12.076], [7.376, 3.233, 5.418], [0.946, 4.693, 7.42], [3.931, 1.036, 15.06], [5.729, 0.247, 11.063], [6.876, 3.673, 9.341], [5.668, 2.308, 6.943], [5.248, 9.406, 11.862], [0.809, 2.426, 10.667], [7.638, 4.477, 6.459], [7.659, 4.609, 10.42], [6.97, 2.117, 9.828], [7.037, 1.801, 6.203], [3.736, 7.984, 9.238], [2.804, 2.962, 13.07], [10.235, 10.257, 10.018], [4.227, 7.091, 6.832], [0.634, 2.072, 7.011], [2.06, 8.692, 7.313], [1.057, 7.939, 12.196], [1.823, 5.549, 11.442], [4.392, 6.098, 11.039], [6.153, 9.277, 13.197], [8.566, 0.825, 13.514], [0.648, 5.891, 13.777], [10.15, 5.696, 7.443], [8.455, 3.297, 16.285], [1.544, 3.213, 7.749], [5.978, 0.838, 9.59], [6.539, 0.26, 5.826], [0.088, 8.867, 9.145], [5.784, 6.479, 8.808], [7.687, 3.846, 7.957], [4.573, 2.698, 8.069], [2.006, 6.342, 14.599], [4.921, 7.176, 9.984], [0.469, 8.68, 7.563], [9.09, 5.178, 6.318], [5.793, 8.21, 10.859], [5.279, 3.87, 8.983], [3.673, 9.341, 12.126], [10.352, 9.984, 6.787], [1.721, 2.643, 11.95], [9.48, 10.108, 12.949], [9.738, 0.863, 8.918], [0.633, 6.404, 12.204], [5.798, 6.813, 7.201], [9.286, 4.9, 10.349], [4.536, 1.378, 9.025], [9.944, 0.983, 7.317], [3.575, 8.362, 7.649], [3.251, 6.359, 13.502], [6.461, 5.6, 6.372], [3.78, 1.776, 13.582], [6.073, 9.755, 7.042], [1.972, 3.514, 14.306], [9.519, 5.755, 8.936], [6.605, 8.215, 6.89], [3.15, 3.108, 7.408], [6.627, 10.364, 8.458], [1.504, 2.949, 9.336], [10.481, 7.232, 7.046], [4.658, 1.298, 21.765], [7.236, 7.212, 15.318], [1.156, 8.02, 23.155], [1.153, 9.273, 21.571], [1.154, 1.935, 17.901], [6.405, 5.435, 22.054], [2.275, 5.504, 15.955], [1.158, 6.548, 21.767], [6.404, 4.06, 23.524], [8.152, 9.275, 21.572], [9.905, 5.437, 22.054], [4.658, 2.768, 23.156], [3.257, 10.109, 14.875], [0.976, 3.533, 19.583], [9.787, 0.935, 18.182], [9.955, 5.014, 19.97], [8.155, 6.551, 21.764], [6.21, 7.911, 19.084], [2.873, 5.195, 19.941], [1.159, 4.022, 21.575], [10.048, 3.261, 15.99], [6.35, 10.409, 19.933], [1.495, 3.41, 16.196], [2.628, 6.098, 18.133], [3.122, 1.276, 18.276], [2.907, 1.62, 23.582], [2.905, 4.061, 23.533], [0.975, 7.311, 17.875], [8.188, 4.077, 19.482], [9.901, 1.622, 23.582], [2.907, 6.872, 23.582], [6.439, 5.139, 19.886], [4.803, 2.393, 18.057], [2.128, 9.222, 13.427], [2.925, 2.694, 19.671], [6.405, 9.312, 23.53], [8.156, 1.303, 21.756], [4.656, 6.55, 21.763], [2.799, 10.392, 19.805], [9.903, 0.186, 22.055], [4.724, 3.956, 19.404], [6.404, 6.869, 23.581], [9.905, 6.871, 23.58], [4.662, 9.274, 21.569], [4.653, 4.023, 21.573], [2.905, 0.186, 22.054], [3.035, 7.866, 19.165], [8.084, 4.494, 17.376], [1.155, 1.298, 21.771], [4.627, 9.072, 19.484], [4.657, 8.019, 23.154], [10.097, 0.019, 19.915], [2.906, 9.312, 23.523], [8.156, 2.77, 23.151], [6.43, 1.089, 18.213], [6.774, 2.6, 19.463], [8.156, 4.027, 21.569], [6.41, 1.618, 23.579], [8.155, 8.02, 23.156], [9.904, 4.063, 23.526], [6.408, 0.183, 22.054], [1.339, 4.512, 17.926], [5.542, 1.125, 15.399], [0.995, 8.841, 19.427], [8.073, 8.743, 19.467], [4.421, 5.224, 17.875], [1.156, 2.771, 23.159], [9.658, 2.592, 19.367], [2.906, 5.433, 22.059], [9.9, 9.313, 23.527], [8.487, 7.462, 17.832], [4.685, 10.353, 17.931], [8.145, 1.904, 17.117], [3.007, 1.863, 16.182], [6.726, 6.449, 17.194], [7.55, 3.353, 14.959], [0.402, 9.782, 17.585], [9.859, 7.97, 19.94], [6.752, 1.838, 13.71], [0.524, 10.376, 13.394], [7.362, 7.526, 13.306], [10.135, 8.062, 16.466]]}, "structure_after_r2SCAN": {"cell_angstrom": [10.5, 10.5, 29.0], "elements": "O O O O O O O O O O Si O O Si O Si O Si Si Si O O Si O Si Si O O O O O O O O O Si Si Si Si O O O O Si Si Si Si O O O O O O Si O Si Si Si O Si Si O O O Si O O O O O O O O O Hf O O Hf O O O O Hf Hf O Hf Hf O O O O O O O Hf Hf Hf O O O Hf O O O O Hf O O O O O Hf Hf O O O O Hf O O O Hf Hf O O Hf Hf O O O Hf O Hf O O Hf Hf O Hf O Hf O O O O O Bi O O O Bi O Bi Bi", "tags": "1111110101100110011011001100011111101000000011001010110101000101010000002122121222221111211211111221122111122212122222112121221122222111112122111111111111", "positions_angstrom": [[3.856, 3.947, 12.323], [8.066, 10.075, 17.981], [9.298, 9.906, 11.298], [0.845, 0.756, 10.652], [9.962, 3.408, 10.645], [1.806, 7.808, 14.923], [4.453, 9.65, 7.179], [9.07, 8.664, 13.644], [8.537, 1.467, 6.731], [9.723, 5.915, 11.515], [3.338, 5.447, 12.028], [7.376, 3.233, 5.418], [0.946, 4.693, 7.42], [3.944, 0.935, 14.999], [5.728, 0.233, 11.052], [6.876, 3.673, 9.341], [5.668, 2.308, 6.943], [5.266, 9.381, 11.843], [0.798, 2.404, 10.651], [7.638, 4.477, 6.459], [7.656, 4.608, 10.417], [6.973, 2.115, 9.82], [7.037, 1.801, 6.203], [3.736, 7.984, 9.238], [2.836, 2.88, 13.015], [10.234, 10.248, 10.015], [4.227, 7.091, 6.832], [0.634, 2.072, 7.011], [2.06, 8.692, 7.313], [1.083, 7.872, 12.154], [1.837, 5.479, 11.401], [4.398, 6.069, 11.014], [6.188, 9.274, 13.169], [8.619, 0.784, 13.552], [0.665, 5.817, 13.735], [10.15, 5.696, 7.443], [8.436, 3.187, 16.181], [1.544, 3.213, 7.749], [5.978, 0.838, 9.59], [6.539, 0.26, 5.826], [0.088, 8.867, 9.145], [5.784, 6.479, 8.808], [7.687, 3.846, 7.957], [4.573, 2.698, 8.069], [2.029, 6.244, 14.555], [4.917, 7.168, 9.981], [0.469, 8.68, 7.563], [9.09, 5.178, 6.318], [5.813, 8.186, 10.846], [5.279, 3.87, 8.983], [3.696, 9.282, 12.096], [10.352, 9.984, 6.787], [1.696, 2.605, 11.943], [9.52, 10.074, 12.957], [9.738, 0.863, 8.918], [0.658, 6.338, 12.17], [5.798, 6.813, 7.201], [9.282, 4.881, 10.338], [4.536, 1.378, 9.025], [9.944, 0.983, 7.317], [3.575, 8.362, 7.649], [3.279, 6.236, 13.469], [6.461, 5.6, 6.372], [3.792, 1.672, 13.517], [6.073, 9.755, 7.042], [2.056, 3.482, 14.259], [9.519, 5.755, 8.936], [6.605, 8.215, 6.89], [3.15, 3.108, 7.408], [6.627, 10.364, 8.458], [1.504, 2.949, 9.336], [10.481, 7.232, 7.046], [4.624, 1.133, 21.665], [7.197, 7.105, 15.209], [1.122, 7.854, 23.055], [1.119, 9.108, 21.472], [1.118, 1.785, 17.793], [6.371, 5.27, 21.955], [2.26, 5.406, 15.908], [1.124, 6.382, 21.667], [6.37, 3.895, 23.425], [8.118, 9.11, 21.472], [9.872, 5.271, 21.955], [4.624, 2.602, 23.057], [3.308, 9.991, 14.824], [0.938, 3.373, 19.489], [9.752, 0.787, 18.068], [9.928, 4.852, 19.869], [8.121, 6.385, 21.665], [6.18, 7.775, 18.971], [2.828, 5.037, 19.847], [1.125, 3.857, 21.475], [10.031, 3.162, 15.874], [6.314, 10.269, 19.826], [1.474, 3.289, 16.115], [2.617, 5.954, 18.055], [3.084, 1.132, 18.19], [2.874, 1.455, 23.482], [2.871, 3.896, 23.433], [0.95, 7.154, 17.808], [8.158, 3.926, 19.386], [9.867, 1.456, 23.482], [2.874, 6.706, 23.483], [6.413, 4.988, 19.791], [4.758, 2.252, 17.965], [2.15, 9.141, 13.389], [2.885, 2.536, 19.586], [6.371, 9.146, 23.43], [8.122, 1.138, 21.656], [4.622, 6.385, 21.663], [2.769, 10.238, 19.713], [9.869, 0.02, 21.956], [4.7, 3.801, 19.305], [6.37, 6.704, 23.482], [9.872, 6.706, 23.481], [4.628, 9.109, 21.47], [4.619, 3.858, 21.474], [2.871, 0.02, 21.955], [3.025, 7.719, 19.07], [8.074, 4.376, 17.283], [1.121, 1.133, 21.672], [4.601, 8.937, 19.383], [4.623, 7.854, 23.055], [10.062, -0.13, 19.803], [2.872, 9.147, 23.424], [8.122, 2.604, 23.051], [6.392, 0.953, 18.086], [6.737, 2.459, 19.335], [8.122, 3.862, 21.469], [6.376, 1.453, 23.48], [8.121, 7.855, 23.056], [9.87, 3.898, 23.426], [6.374, 0.018, 21.954], [1.323, 4.362, 17.84], [5.549, 1.042, 15.356], [0.96, 8.686, 19.333], [8.04, 8.617, 19.364], [4.408, 5.077, 17.788], [1.122, 2.606, 23.059], [9.614, 2.438, 19.256], [2.873, 5.268, 21.96], [9.867, 9.147, 23.427], [8.454, 7.343, 17.723], [4.649, 10.217, 17.827], [8.119, 1.782, 16.986], [2.991, 1.743, 16.095], [6.708, 6.318, 17.088], [7.522, 3.282, 14.864], [0.357, 9.626, 17.465], [9.823, 7.83, 19.842], [6.761, 1.724, 13.658], [0.573, 10.332, 13.375], [7.397, 7.506, 13.231], [10.129, 7.89, 16.376]]}, "run_times": ["melt and quench of 2 cells with the learned potential PET-MAD, 64 runs (154 atoms): 1,754 to 5,091 s each on 4 vCPUs (AMD EPYC, Intel Xeon).", "r²SCAN relaxation, 128 runs (154 atoms): 95 to 1,143 s each on 16 vCPUs (AMD EPYC, Intel Xeon).", "HSE06 single point, 4 runs (154 atoms): 344 to 1,081 s each on 16 vCPUs (AMD EPYC, Intel Xeon)."]}